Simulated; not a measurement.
{"formula": "C4H8Li2O8", "space_group": "P-1", "property": "lattice thermal conductivity", "of": {"temperature_K": 300}, "method": {"name": "the phonons' Boltzmann equation with three-phonon, four-phonon and isotope scattering, and wave-like tunnelling between branches, on forces from r²SCAN+rVV10", "program": "The DFT code, phono3py 4.13 and FourPhonon 1.3, with our own scripts for the force constants", "known_error": "Our test against measurement left out runs that failed such a check."}, "notes": ["An element's sites are numbered in the order in which the structure lists them.", "Wavevectors q are in the reciprocal axes of the conventional cell.", "The remaining notes are on the crystal's structure and ground state.", "The gap in r²SCAN+rVV10 is typically 20 to 30% too narrow, by our tests."], "caution": "Some of these results are doubtful; see the notes after them.", "values": {"conductivity_W_per_m_K": null}, "structure": {"cell": {"a": 6.07, "b": 7.18, "c": 8.918, "alpha": 103.93, "beta": 91.16, "gamma": 100.55}, "sites": [["Li", "2i", 0.1472, 0.3957, 0.395], ["Li", "2i", 0.1608, 0.0025, 0.7727], ["H", "2i", 0.0984, 0.2337, 0.1085], ["H", "2i", 0.1371, 0.7062, 0.8523], ["H", "2i", 0.1344, 0.5829, 0.1282], ["H", "2i", 0.2226, 0.1633, 0.5191], ["H", "2i", 0.2565, 0.9187, 0.1267], ["H", "2i", 0.4497, 0.3071, 0.5526], ["H", "2i", 0.4684, 0.4872, 0.1985], ["H", "2i", 0.4582, 0.0728, 0.3495], ["C", "2i", 0.1028, 0.7469, 0.3566], ["C", "2i", 0.2496, 0.6754, 0.2253], ["C", "2i", 0.3807, 0.8447, 0.1669], ["C", "2i", 0.4948, 0.2369, 0.9741], ["O", "2i", 0.0096, 0.1282, 0.6586], ["O", "2i", 0.0128, 0.7554, 0.812], ["O", "2i", 0.1002, 0.6702, 0.4693], ["O", "2i", 0.2851, 0.1837, 0.9679], ["O", "2i", 0.3381, 0.2349, 0.4668], ["O", "2i", 0.3872, 0.5641, 0.2811], ["O", "2i", 0.3858, 0.6446, 0.9132], ["O", "2i", 0.4654, 0.0236, 0.7185]], "relaxed_in": "r²SCAN+rVV10", "starting_structure": "a measured one from the Crystallography Open Database"}, "ground_state": {"method": "r²SCAN+rVV10", "program": "dft", "energy_above_hull_meV_per_atom": 91, "magnetic_order": "none"}, "notes_on_the_results": {"notes": ["The conductivity isn't settled, since much of the heat would pass by tunnelling between modes, which this method overestimates in a crystal of weakly bound layers, chains or molecules.", "The solution itself came to 1.68 W/(m K), as a mean over directions. That and the figures below may be far off, and count as no values. The force constants were fitted to the forces in 142 randomly displaced supercells, with Born charges found by perturbation theory with r²SCAN.", "By direction, the solution came to 1.94 W/(m K) along a, 1.41 along b and 1.71 along c, and its principal values are 1.32, 1.41 and 2.32. The lowest lies 39° from c. The lowest isn't settled, since much of it is tunnelling between modes, which this method overestimates across weakly bound layers or chains.", "The heat capacity is 2.21 MJ/(m³ K). In displacements as large as classical thermal motion's, the cubic forces are 15% of the harmonic ones. The strongest bonds set that figure, which says little of a loosely held atom. Over all the modes, most of which carry little heat, the phonons' widths are on average 7.0% of their frequencies, and would be 2.9% without four-phonon scattering. Four-phonon collisions make 31% of the scattering of those that carry the heat.", "Half of the heat is carried by phonons below 45 cm⁻¹, and nine tenths below 185, in a spectrum that reaches 3422 and whose widest gap runs from 1716 to 2962. Half is carried by free paths of over 13 nm, in modes that hold 0.48% of the heat capacity. Half is carried by phonons that are faster than 2.8 km/s, and half by those that live longer than 4.5 ps. These medians follow whichever modes still carry the heat, so more scattering can raise them.", "By frequency, in steps of 50 cm⁻¹ from zero, the shares of the heat are 58, 25, 4, 4, 4 and 3%, with 3% above 300. By branch, counted from the lowest at each wavevector, the first 6 carry 28, 31, 18, 4, 1 and 2%, and the other 126 together 17%.", "These are the 8 modes with the largest shares of the heat on this mesh of 125 wavevectors, each with its number of equivalent wavevectors, its frequency, speed and lifetime, and their joint share: branch 2 at q = (0, 1/5, 0), ×2, 33 cm⁻¹, 4.5 km/s, 8.2 ps, 5.3%; branch 3 at q = (0, 0, 1/5), ×2, 44 cm⁻¹, 6.4 km/s, 5.0 ps, 5.1%; branch 2 at q = (0, 0, 1/5), ×2, 24 cm⁻¹, 3.3 km/s, 15 ps, 4.2%; branch 3 at q = (1/5, 0, 0), ×2, 62 cm⁻¹, 5.8 km/s, 3.1 ps, 4.2%; branch 1 at q = (0, 0, 1/5), ×2, 20 cm⁻¹, 3.0 km/s, 18 ps, 4.0%; branch 1 at q = (0, 1/5, 0), ×2, 25 cm⁻¹, 2.6 km/s, 16 ps, 3.4%; branch 3 at q = (0, 1/5, 0), ×2, 47 cm⁻¹, 4.5 km/s, 4.9 ps, 3.3%; branch 2 at q = (0, 1/5, −1/5), ×2, 33 cm⁻¹, 3.0 km/s, 9.5 ps, 2.7%. The modes nearest Γ also stand for the longer waves that the mesh misses, so their shares, and those of the lowest frequencies, depend on the mesh. The four-phonon rates are sampled at random, so the lifetime and share of a mode that is scattered mostly that way can be far off.", "It would be 37% higher without four-phonon scattering, the same with one isotope of each element, and the same by relaxation times, which treat every collision as resisting the flow. Tunnelling between modes gives 42% of it, or 0.70 W/(m K), which is left out of the shares of the heat above. Our own correction for the longest sound waves, which phono3py's mesh samples poorly, gives 13% of the conductivity. In grains of 100 nm, whose walls scatter every phonon, it is 1.52 W/(m K), or 90% as much. That includes 0.70 W/(m K) of tunnelling, which was calculated again with the walls' scattering added to the modes' widths. Of the heat in those grains, tunnelling aside, half is carried below 48 cm⁻¹ and nine tenths below 212, and the lowest three branches carry 72%. Tunnelling isn't calculated again for the mean values without four-phonon scattering and with one isotope of each element, but is held at 0.70 W/(m K).", "By the fitted force constants, the lowest optical mode at Γ is 66 cm⁻¹, with 66% of its kinetic energy on O (17% on O4 and 15% on O7) and 26% on C (11% on C4); and the lowest mode of the waves that double the cell, at q = (0, 0, 1/2), is 42 cm⁻¹, moving the atoms mostly along b, with 68% of its kinetic energy on O (15% on O1 and 15% on O3) and 20% on C. A mode can be low because its atoms are heavy, so these shares needn't show which atom is held most loosely.", "At 300 K its phonons are strongly damped. Heat then also shifts their frequencies, which is left out, and can change the value by a third or more. The widths and the four-phonon share may be too high, and the conductivity too low, since the crystal has stiff bonds, with phonons up to 3422 cm⁻¹, and where such bonds swing, as in a molecular ion, this method can overstate four-phonon scattering. Hydrogen's zero-point motion is large, and its effect on the force constants is left out. In our test, r²SCAN gave LiH 1.5 times its measured conductivity, and NaH 3 times a pressed pellet's.", "A separate calculation of its harmonic spectrum, by frozen waves, found no imaginary mode at its own wavevectors."]}, "run_times": {"this_property": ["Drawing of randomly displaced supercells: 15 s on 4 vCPUs (AMD EPYC).", "r²SCAN+rVV10 single point, 146 runs: from 6 s (132 atoms, 4 k-points) to 41 s (220 atoms, 4 k-points) on 16 vCPUs, summing to 38 min.", "r²SCAN DFPT permittivity and Born charges with their ground state (44 atoms, 36 k-points, further k-points of its own for the field's response): 34 s on 16 vCPUs (Intel Xeon).", "phono3py and FourPhonon, phonon Boltzmann transport with three-phonon scattering and randomly sampled four-phonon processes, after a fit of force constants to given forces (44 atoms, 125 three-phonon q-points): 74 min on 16 vCPUs (Intel Xeon).", "Together these used 30 vCPU-hours."]}}